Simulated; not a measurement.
{"step": "SiF2I* → SiFI* + F*", "face": "TaSi₂(10-12)", "about": "Part of a network of reactions for the thermal atomic layer deposition of TaSi2 on itself. The slab was cut from the crystal at rev-vdW-DF2's lattice (a = 4.800, c = 6.586 Å), and is 7.6 Å thick, with its lowest 52% of atoms held and Si outermost. In rev-vdW-DF2 it had the lowest surface energy of 24 endings of 6 low-index faces that aren't polar, each in its smallest cell, at chemical potentials midway between those of the film's equilibria with its two neighbouring solids. In rev-vdW-DF2's tests of this slab with Cl, CO and an adatom, a finer k-mesh than the energies' moved an energy of adsorption by up to 0.009 eV (0.6%), a wider cell (where the site was the same) by 0.01 eV (0.7%), and more held layers by 0.06 eV (3.8%), where the percentages are of those energies' mean size.", "method": "Plane-wave PAW DFT in our DFT code. rev-vdW-DF2 made the structures and vibrations, from starts that learned potentials proposed, and r²SCAN+rVV10, optB88-vdW and RPBE are single points on those structures. optB88-vdW is close kin to rev-vdW-DF2, so their agreement shows little, and RPBE has no dispersion, so it binds large fragments too weakly. A star marks what is adsorbed. Each fragment is alone in its cell on a clean face, where a film that grows is crowded and rough. Energies are electronic, with no zero-point energy unless they say so. The slab is Ta27Si60, with its lowest 45 atoms held, in a cell of 1.53 nm² by 25 Å, with a dipole correction. Its k-mesh is 2×2 shifted for structures and 3×3 shifted for energies, which are extrapolated from a Gaussian smearing of 0.2 eV. Each energy had a search for lower electronic states. rev-vdW-DF2's also tested for a magnet, and the other methods have spin only where it found one. Wavenumbers are with the slab held still, so by the reduced mass the stretch of a bond to one of its atoms is too low, by up to about half where that atom is much the lighter. Reactants and products are each at their lowest found, and apart, from runs that aren't among those timed here. Atoms count as bonded within 1.22 times the sum of their covalent radii plus 0.1 Å, and hollows of different stacking aren't told apart.", "search": "The learned potential PET-MAD began 18 scans and 40 guesses with the bonds half made, and refined the lowest, which it also tried at 24 other places. Another learned potential climbed from 32 copies of the lowest tops. DFT tried 3 of the lowest paths, and a lower one may exist. Moves between sites and conformers are taken to be faster than the step. One calculator jumped between all these structures, which is the likely cause of any warning on its trajectory's energy.", "known_errors": ["Against 15 barriers of small molecules on Ru, Rh, Ir and NiAl, derived from measurements (three are those of functionals that match molecular beams, one of them RPBE), the mean absolute error was 0.41 eV (46% of the mean size) in rev-vdW-DF2, 0.50 (55%) in r²SCAN+rVV10, 0.35 (39%) in optB88-vdW and 0.16 (18%) in RPBE. On average rev-vdW-DF2 put the 7 from the gas 0.56 eV (77%) too low, the 5 splittings on the surface 0.29 eV (31%) too low and the 3 recombinations 0.28 eV (22%) too high. In rev-vdW-DF2, 29 differences between them of over 0.2 eV (0.87 on average) were 58% off, and 86% had the right sign. So rev-vdW-DF2 missed our pass mark (0.2 eV and 25%, with differences under 50% off and 85% right in sign). RPBE met it. Trends between faces are barely tested. No measured case had a halogen, a precursor or a large ligand, or was on Mo or a silicide.", "A random 162 steps were searched again on PET-MAD alone, about three times as hard and from another seed. In rev-vdW-DF2 its top was over 0.1 eV lower (about 14% of a typical barrier) in 24, and that much higher in 11. Only 10 of the lower ones were converged saddles that lead to the products, and those were at most 0.5 eV lower.", "As a test of the program alone, VASP made r²SCAN+rVV10 single points on the same structures for 1099 steps of smaller fragments without spin. Its barriers differed from our DFT code's by a mean 0.004 eV (0.6% of their mean size), and by at most 0.03."], "outcome": "The top is a saddle that was converged on DFT's forces, with a negative curvature along its mode. DFT relaxations from its two sides gave the structures before and after it. Those could stop at 0.05 eV/Å, so either may be a shelf and no true minimum.", "top_above_the_reactants_eV": {"rev-vdW-DF2": 0.57, "r²SCAN+rVV10": 0.63, "optB88-vdW": 0.59, "RPBE": 0.62, "range": "0.06 eV, 10% of their mean size (0.06 eV without RPBE)"}, "reaction_energy_eV": {"rev-vdW-DF2": 0.47, "r²SCAN+rVV10": 0.5, "optB88-vdW": 0.5, "RPBE": 0.39, "range": "0.11 eV, 24% of their mean size (0.03 eV without RPBE)", "signs": "agree"}, "rates": {"about": "By transition-state theory, at kT/h over the highest in free energy of the top and the two sides, with no tunnelling, diffusion or count of equivalent paths. Where two fragments meet, a constant is per site, and is to be multiplied by both coverages. The adsorbate's atoms vibrate harmonically on a rigid slab, with imaginary modes and those under 50 cm⁻¹ raised to that, which understates the entropy of what is loosely bound.", "°C": [200, 300, 400], "forward": {"rev-vdW-DF2_zero_point_change_to_the_top_eV": -0.03, "rev-vdW-DF2_prefactor_over_the_top_at_300_°C_per_s": "3.1e+12", "log10_rate_constant_per_s": {"rev-vdW-DF2": [6.7, 7.7, 8.4], "r²SCAN+rVV10": [6.1, 7.2, 8.0], "optB88-vdW": [6.4, 7.5, 8.3], "RPBE": [6.2, 7.3, 8.1], "range": [0.6, 0.5, 0.4], "range_without_RPBE": [0.6, 0.5, 0.4]}}, "backward": {"rev-vdW-DF2_zero_point_change_to_the_top_eV": -0.01, "rev-vdW-DF2_prefactor_over_the_top_at_300_°C_per_s": "2.6e+12", "log10_rate_constant_per_s": {"rev-vdW-DF2": [11.5, 11.6, 11.8], "r²SCAN+rVV10": [11.1, 11.3, 11.5], "optB88-vdW": [11.5, 11.7, 11.8], "RPBE": [10.1, 10.5, 10.8], "range": [1.4, 1.2, 1.0], "range_without_RPBE": [0.4, 0.4, 0.3]}}}, "in_rev-vdW-DF2": {"apart": {"SiF2I*": "Si to 1 Ta; I to 1 Si and 1 Ta", "F*": "F to 1 Si", "SiFI*": "Si to 1 Si and 1 Ta; I to 1 Ta"}, "along_the_path": {"before": {"eV_against_the_top_on_the_structures_mesh": -0.57, "parting_Si2–F3_Å": 1.62, "bonded": "Si to 1 Ta; I to 1 Si and 1 Ta"}, "top": {"eV_against_the_top_on_the_structures_mesh": 0.0, "parting_Si2–F3_Å": 2.28, "bonded": "Si to 1 Si and 1 Ta; F to 1 Si; I to 1 Ta"}, "after": {"eV_against_the_top_on_the_structures_mesh": -0.06, "parting_Si2–F3_Å": 2.91, "bonded": "Si to 1 Si and 1 Ta; F to 1 Si; I to 1 Ta"}}, "at_the_top": {"bonds_to_the_slab_Å": {"Si2–Ta(s)": [2.46], "Si2–Si(s)": [2.84], "F3–Si(s)": [1.72], "I4–Ta(s)": [3.22]}, "own_bonds_Å": {"F1–Si2": 1.6, "Si2–F3": 2.28, "Si2–I4": 2.55}, "bader_charge_e": -0.89, "bader_charges_e": {"F1": -0.85, "Si2": 1.25, "F3": -0.88, "I4": -0.4}, "work_function_eV": {"clean": 4.94, "with_it": 4.95}, "d_band_centre_of_the_bonded_atoms_when_clean_eV": 0.62, "largest_move_of_a_slab_atom_Å": 0.18, "wavenumbers_cm-1": "118i 43 44 66 97 122 163 193 218 346 477 851", "structure_Å": "F1 0.00 0.00 3.00; Si2 -0.51 0.42 1.54; F3 -2.26 -1.03 1.75; I4 -1.92 2.50 2.04; Ta(s) 0.01 -0.11 -0.81; Si(s) 0.99 2.29 0.01; Si(s) -2.37 -1.33 0.05; Ta(s) -1.42 2.80 -1.13"}}, "run_times": ["a search for a fragment's poses with the learned potential PET-MAD (91 atoms): 194 s on 16 vCPUs (AMD EPYC).", "a search for a step's saddles with the learned potential PET-MAD (91 atoms): 1,422 s on 16 vCPUs (Intel Xeon).", "rev-vdW-DF2 search for a saddle and its ends in our DFT code, with the learned potential PET-MAD choosing the steps, 2 runs (91 atoms): 621 to 949 s each on 16 vCPUs (AMD EPYC).", "rev-vdW-DF2 relaxation of a slab in our DFT code (87 atoms): 36 s on 16 vCPUs (AMD EPYC).", "rev-vdW-DF2 single point on a slab in our DFT code, with a search for lower electronic states, 3 runs (87 to 91 atoms): 24 to 394 s each on 16 vCPUs (AMD EPYC).", "r²SCAN+rVV10 single point on a slab in our DFT code, with a search for lower electronic states, 2 runs (87 to 91 atoms): 135 to 280 s each on 16 vCPUs (AMD EPYC).", "optB88-vdW single point on a slab in our DFT code, with a search for lower electronic states, 2 runs (87 to 91 atoms): 43 to 94 s each on 16 vCPUs (AMD EPYC).", "RPBE single point on a slab in our DFT code, with a search for lower electronic states, 2 runs (87 to 91 atoms): 48 to 58 s each on 16 vCPUs (AMD EPYC).", "searches for saddles and their ends with a learned potential, and not DFT (91 atoms): 23 s on one shared H100.", "rev-vdW-DF2 force constants of an adsorbate by finite differences in our DFT code (91 atoms): 746 s on 16 vCPUs (Intel Xeon)."]}